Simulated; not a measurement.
{"formula": "PdAl2", "space_group": "I4/mmm", "property": "orbital make-up of the electronic states", "method": {"name": "r²SCAN, with Löwdin's projections of the states", "program": "our DFT code", "known_error": "In our tests on 61 crystals, our DFT code and VASP agreed within 0.05 eV on a centre and 1 point on a share nine times in ten, but another choice of orbitals often changes a share by 10 to 60% of itself, and typically moves a centre by 0.1 eV, or by 0.3 for an early metal's d and 0.7 for a metal's p."}, "notes": ["Our DFT code projects the states on free atoms' orbitals, made orthogonal by Löwdin's method, and our own script averages over energy, so counts and shares are approximate.", "A shell's centre is the mean energy of the middle 80% of its filled states, over all its element's atoms, and its marks are the means around their 10% and 90% points. Its count includes its share of the bonds, so a formally empty shell has one too.", "Energies are from the Fermi level, and states are counted down to −12 eV, or −17 for Al 3p. A shell may have gaps between its marks, so its centre is a mean and needn't be a level. Weight in a distant band can pull a mark far out, and the centre too.", "Densities of states are of both spins, and are converged to about 5%, except beside narrow peaks and in dips. Those at the Fermi level are averaged over about 0.1 eV, so beside a steep edge they take in its tail.", "The rest of the states lies in shells that aren't named, such as most elements' outer s, or in no orbital, as between the atoms. Most metals' empty p shells aren't projected on, so their neighbours' counts and shares take in part of that weight."], "caution": "The crystal's structure or ground state is in some doubt; see the notes after the results.", "structure": {"cell": {"a": 3.317, "c": 8.13}, "sites": [["Pd", "2a", 0, 0, 0], ["Al", "4e", 0, 0, 0.3381]], "relaxed_in": "r²SCAN", "starting_structure": "a calculated one from the Alexandria database"}, "values": {"filled_shells": {"Pd 4d": {"electrons_per_atom": 9.3, "centre_eV": -4.6, "lower_mark_eV": -6.3, "upper_mark_eV": -2.8}, "Al 3p": {"electrons_per_atom": 2.2, "centre_eV": -4.71, "lower_mark_eV": -8.8, "upper_mark_eV": -1.3}}, "states_at_the_fermi_level_per_eV_per_atom": 0.21, "mean_states_per_eV_per_atom_in_ranges_from_the_fermi_level": {"−1.5 to 0 eV": 0.22, "−0.3 to 0 eV": 0.21, "0 to 0.3 eV": 0.22, "0 to 1.5 eV": 0.33}, "shares_at_the_fermi_level_percent": {"Al 3p": 45, "Pd 4d": 21, "the rest": 34}, "states_at_the_fermi_level_per_eV_per_atom_of_its_element": {"Pd 4d": 0.13, "Al 3p": 0.14}}, "ground_state": {"method": "r²SCAN", "program": "our DFT code", "energy_above_hull_meV_per_atom": 83, "magnetic_order": "none"}, "notes_on_the_results": {"notes": ["Within 1.5 eV of the Fermi level the density of states, per eV and atom and averaged over about 0.1 eV, is highest (0.60) at +1.35 eV. Within 1.5 eV of the Fermi level it is lowest (0.19) at −0.80 eV.", "The remaining notes are on the crystal's structure and ground state.", "Another structure of this formula, one from the Materials Project in space group Fm-3m, lies 44 meV per atom below the crystal."]}, "run_times": {"this_property": ["Our DFT code, r²SCAN single point with density of states (3 atoms, 12×12×12 k-mesh, 21×21×21 k-mesh for the density of states): 15 s on 4 vCPUs (Intel Xeon)."]}}